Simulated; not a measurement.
{"material": "amorphous Ca₂Ga₂O₅ on 4H-SiC", "family": "amorphous insulators on GaN and silicon carbide", "design": {"channel": "4H-SiC", "host": "Ca", "guest": "Ga", "share": 0.5, "nitrogen": 0}, "what": "one cell of amorphous Ca₂Ga₂O₅", "formula": "Ca26Ga26O65", "method": "Quenched from the melt with the learned potential PET-MAD, which also gave the vibrations, and relaxed with its cell in r²SCAN (our DFT code). The gap with vibrations is from one snapshot, so its difference from the gap at rest is noisy. A gap is at Γ. It passes over one filled level for every 20 anions, and up to as many empty ones that are spread over fewer than ten atoms. The optical permittivity is from r²SCAN in VASP.", "check_against_measurements": {"summary": "Barriers for holes were compared with 18 photoemission values from three groups, mostly of simple oxides on GaN. A change of insulator within one group's values was 0.63 eV off, against 1.03 eV for predicting no change, but among the metal oxides alone it was hardly better than predicting no change. Barriers for electrons failed the same check (1.6 eV off, no better than no change), and oxynitrides, the interface's own dipole and the other properties are unchecked.", "properties": {"barrier for holes": {"bar": "missed, with an error in a change of 0.63 eV, where 0.5 was allowed and predicting no change gives 1.03", "least_change_taken_as_resolved": "0.65 eV"}}, "failed": {"barrier for electrons": "an error in a change of 1.63 eV, against a bar of 0.50 and 1.60 for predicting no change"}}, "known_limit": "Against 12 measured cases on GaN and SiC, ten of this method's conduction edges were within about 0.8 eV, as often high as low. MgO's was about 3 eV too low, and that of an oxide of Al and Ti 1.5 eV too high. So a change in the barrier for electrons between insulators was no better than predicting none.", "caveats": ["By our own rule, a cell is partly crystallised if its cations' strongest Bragg peak is over half a perfect crystal's. Glassy ones have 0.15 to 0.4 of it, and some lie between.", "The hybrid's gaps of these glasses can miss those of real films by about 2 eV either way. Silica's is 9.9 eV against a measured 8.9 (Afanas'ev and Stesmans, 2000), and MgO's barriers on GaN are 2.3 eV for holes and 0.1 for electrons, against a measured 1.2 and 2.8 (Supardan and colleagues, 2019)."], "quench_ps": 14.1, "partly_crystallised": false, "density_g_cm3": 3.748, "optical_permittivity_zz": 3.095, "gap_ev": {"r2scan": 3.318, "hse06": 4.384, "dielectric_dependent_pbe0": 5.809, "dielectric_dependent_pbe0_with_vibrations": 5.579}, "cations": {"Ca": {"anions_around": 5.731, "median_bond_angstrom": 2.381}, "Ga": {"anions_around": 4.077, "median_bond_angstrom": 1.858}}, "largest_force_left_ev_angstrom": 0.019, "structure_from_learned_potential": {"lattice_angstrom": [[12.008, 0.0, 0.0], [0.0, 12.008, 0.0], [0.0, 0.0, 12.008]], "sites_fractional": [["O", 0.1042, 0.0982, 0.7203], ["O", 0.5996, 0.228, 0.6439], ["O", 0.573, 0.5106, 0.1656], ["O", 0.2099, 0.756, 0.3023], ["O", 0.0372, 0.4842, 0.3534], ["O", 0.8512, 0.3438, 0.2518], ["O", 0.0037, 0.7067, 0.9533], ["Ga", 0.0846, 0.8181, 0.6073], ["Ga", 0.3485, 0.5433, 0.1313], ["Ga", 0.1224, 0.8627, 0.3714], ["O", 0.6148, 0.3361, 0.8529], ["O", 0.6259, 0.7572, 0.2432], ["O", 0.2157, 0.7875, 0.0383], ["O", 0.7554, 0.7341, 0.4751], ["Ca", 0.533, 0.3753, 0.0147], ["O", 0.1967, 0.4837, 0.5359], ["Ga", 0.0925, 0.5653, 0.6151], ["Ca", 0.0027, 0.0833, 0.5531], ["Ga", 0.3284, 0.4226, 0.592], ["Ga", 0.702, 0.6761, 0.3437], ["O", 0.9857, 0.4364, 0.9203], ["Ga", 0.7312, 0.0158, 0.4148], ["Ga", 0.4544, 0.0743, 0.0878], ["Ca", 0.5975, 0.6672, 0.0824], ["Ga", 0.6518, 0.354, 0.7074], ["Ga", 0.8898, 0.799, 0.015], ["Ca", 0.65, 0.9152, 0.1293], ["O", 0.3178, 0.0818, 0.6737], ["O", 0.7395, 0.7777, 0.9896], ["Ca", 0.943, 0.3079, 0.0726], ["Ca", 0.2293, 0.4626, 0.8625], ["Ca", 0.723, 0.1625, 0.1837], ["Ga", 0.8801, 0.8268, 0.4882], ["O", 0.3996, 0.7696, 0.8542], ["Ga", 0.2073, 0.3739, 0.1648], ["Ga", 0.8923, 0.4692, 0.3475], ["Ca", 0.0109, 0.2663, 0.8048], ["O", 0.752, 0.979, 0.2696], ["O", 0.4642, 0.1572, 0.421], ["O", 0.1573, 0.6932, 0.5561], ["Ga", 0.8701, 0.0747, 0.003], ["O", 0.3123, 0.1009, 0.1448], ["Ca", 0.3952, 0.241, 0.2683], ["O", 0.8318, 0.3735, 0.4636], ["O", 0.7766, 0.549, 0.2849], ["Ca", 0.4408, 0.735, 0.3126], ["O", 0.6639, 0.7257, 0.7419], ["O", 0.1306, 0.2767, 0.0762], ["O", 0.4727, 0.1858, 0.985], ["Ga", 0.4259, 0.9264, 0.8741], ["Ca", 0.1116, 0.1472, 0.2258], ["Ca", 0.0876, 0.6905, 0.145], ["Ca", 0.5856, 0.8414, 0.6308], ["O", 0.1149, 0.5845, 0.7692], ["O", 0.5866, 0.3511, 0.2965], ["O", 0.1194, 0.9326, 0.5116], ["O", 0.9766, 0.8096, 0.3746], ["Ga", 0.5093, 0.4857, 0.3102], ["O", 0.1192, 0.967, 0.2578], ["O", 0.8079, 0.3584, 0.7198], ["Ca", 0.5125, 0.5936, 0.7902], ["Ca", 0.616, 0.1387, 0.8693], ["O", 0.9207, 0.1243, 0.145], ["O", 0.7231, 0.3482, 0.0746], ["O", 0.6359, 0.5682, 0.9276], ["O", 0.451, 0.4362, 0.4962], ["Ca", 0.2803, 0.9078, 0.1789], ["Ca", 0.8008, 0.6327, 0.6394], ["Ga", 0.4978, 0.0243, 0.3539], ["O", 0.5209, 0.9773, 0.7645], ["O", 0.5473, 0.0836, 0.2111], ["O", 0.2185, 0.2974, 0.2965], ["O", 0.1903, 0.5283, 0.1556], ["Ga", 0.9008, 0.3788, 0.6025], ["O", 0.0028, 0.1827, 0.3887], ["Ca", 0.2738, 0.1858, 0.9741], ["O", 0.9494, 0.5243, 0.5961], ["Ga", 0.9897, 0.58, 0.8667], ["O", 0.8927, 0.2011, 0.9221], ["O", 0.2754, 0.2814, 0.5726], ["Ga", 0.8681, 0.2451, 0.3738], ["O", 0.8455, 0.9763, 0.5076], ["O", 0.4096, 0.9125, 0.3134], ["O", 0.5769, 0.5953, 0.4024], ["Ga", 0.5274, 0.5615, 0.5464], ["O", 0.3722, 0.546, 0.2921], ["Ga", 0.34, 0.7176, 0.9878], ["O", 0.3514, 0.5623, 0.9662], ["O", 0.9231, 0.7764, 0.1571], ["Ca", 0.1077, 0.8637, 0.9134], ["O", 0.4744, 0.9345, 0.0233], ["Ca", 0.6025, 0.2837, 0.4665], ["O", 0.4658, 0.6898, 0.6017], ["O", 0.6279, 0.4994, 0.647], ["O", 0.9381, 0.7822, 0.6246], ["O", 0.0118, 0.2765, 0.6121], ["O", 0.2101, 0.2827, 0.821], ["O", 0.3614, 0.381, 0.1172], ["Ca", 0.7795, 0.4224, 0.9011], ["Ca", 0.2963, 0.6951, 0.6909], ["Ga", 0.7027, 0.4233, 0.2056], ["Ca", 0.4811, 0.0961, 0.6033], ["O", 0.8443, 0.5973, 0.821], ["Ca", 0.9306, 0.941, 0.2347], ["O", 0.7378, 0.1704, 0.3914], ["O", 0.2783, 0.9908, 0.8879], ["Ga", 0.2247, 0.2051, 0.6908], ["O", 0.9429, 0.9402, 0.973], ["O", 0.7164, 0.0594, 0.0185], ["Ga", 0.2189, 0.9944, 0.7434], ["Ga", 0.7258, 0.6816, 0.8709], ["Ca", 0.1215, 0.3275, 0.4533], ["O", 0.1715, 0.849, 0.7329], ["O", 0.4127, 0.6952, 0.1244], ["Ca", 0.1958, 0.5821, 0.3705], ["O", 0.5936, 0.9748, 0.4754], ["O", 0.3533, 0.5039, 0.72]]}, "structure_after_r2scan": {"lattice_angstrom": [[11.756, 0.098, 0.438], [0.098, 11.959, -0.129], [0.438, -0.129, 12.293]], "sites_fractional": [["O", 0.094, 0.0974, 0.7011], ["O", 0.5889, 0.2322, 0.6507], ["O", 0.5716, 0.5134, 0.185], ["O", 0.2625, 0.7795, 0.3227], ["O", 0.0378, 0.4725, 0.3551], ["O", 0.8478, 0.3273, 0.2557], ["O", 0.9975, 0.6954, 0.9739], ["Ga", 0.0824, 0.8191, 0.6061], ["Ga", 0.3522, 0.5586, 0.1744], ["Ga", 0.139, 0.8661, 0.3675], ["O", 0.6111, 0.3392, 0.8582], ["O", 0.6368, 0.7574, 0.248], ["O", 0.2115, 0.7763, 0.0481], ["O", 0.7865, 0.7007, 0.4578], ["Ca", 0.52, 0.39, 0.0164], ["O", 0.1964, 0.4781, 0.5311], ["Ga", 0.0946, 0.5599, 0.6234], ["Ca", 0.9913, 0.0795, 0.537], ["Ga", 0.3278, 0.4171, 0.5824], ["Ga", 0.7118, 0.6708, 0.3373], ["O", 0.9798, 0.432, 0.9162], ["Ga", 0.7256, 0.0052, 0.4315], ["Ga", 0.4323, 0.0963, 0.0775], ["Ca", 0.6049, 0.6614, 0.0953], ["Ga", 0.6481, 0.3529, 0.7137], ["Ga", 0.8827, 0.8018, 0.0239], ["Ca", 0.6281, 0.9172, 0.1234], ["O", 0.314, 0.0647, 0.6582], ["O", 0.7325, 0.7782, 0.9961], ["Ca", 0.9459, 0.3062, 0.064], ["Ca", 0.2307, 0.4512, 0.8537], ["Ca", 0.7155, 0.1783, 0.165], ["Ga", 0.9066, 0.7948, 0.4575], ["O", 0.3865, 0.7733, 0.8588], ["Ga", 0.2102, 0.3843, 0.1742], ["Ga", 0.8915, 0.4595, 0.3433], ["Ca", 0.0001, 0.2635, 0.7854], ["O", 0.6903, 0.018, 0.2835], ["O", 0.4958, 0.1526, 0.419], ["O", 0.1607, 0.6889, 0.5667], ["Ga", 0.8697, 0.0677, 0.9967], ["O", 0.2812, 0.0868, 0.1186], ["Ca", 0.411, 0.2685, 0.297], ["O", 0.8254, 0.375, 0.4639], ["O", 0.7885, 0.5428, 0.27], ["Ca", 0.4511, 0.7595, 0.3391], ["O", 0.6591, 0.7224, 0.7545], ["O", 0.1368, 0.2973, 0.0782], ["O", 0.4449, 0.2002, 0.9699], ["Ga", 0.41, 0.9294, 0.8804], ["Ca", 0.1231, 0.146, 0.2161], ["Ca", 0.0677, 0.6991, 0.1617], ["Ca", 0.5705, 0.8418, 0.662], ["O", 0.1165, 0.5813, 0.7725], ["O", 0.5971, 0.356, 0.3112], ["O", 0.1138, 0.9291, 0.5061], ["O", 0.0294, 0.7508, 0.3633], ["Ga", 0.5123, 0.4941, 0.3346], ["O", 0.1152, 0.9579, 0.254], ["O", 0.8075, 0.3519, 0.7202], ["Ca", 0.5069, 0.586, 0.7995], ["Ca", 0.5988, 0.1404, 0.8646], ["O", 0.9125, 0.1175, 0.137], ["O", 0.7289, 0.3536, 0.0746], ["O", 0.6325, 0.5673, 0.935], ["O", 0.4614, 0.4368, 0.4904], ["Ca", 0.2972, 0.8993, 0.1679], ["Ca", 0.8027, 0.6404, 0.6402], ["Ga", 0.5296, 0.0483, 0.313], ["O", 0.5118, 0.9869, 0.7771], ["O", 0.5204, 0.143, 0.1871], ["O", 0.2243, 0.2914, 0.2906], ["O", 0.192, 0.5435, 0.1817], ["Ga", 0.8963, 0.3787, 0.5959], ["O", 0.009, 0.1754, 0.3769], ["Ca", 0.2498, 0.1788, 0.9568], ["O", 0.9506, 0.5215, 0.603], ["Ga", 0.9872, 0.5781, 0.874], ["O", 0.9067, 0.1924, 0.9217], ["O", 0.284, 0.2727, 0.556], ["Ga", 0.8696, 0.2377, 0.3769], ["O", 0.8713, 0.9433, 0.4309], ["O", 0.4599, 0.9282, 0.2614], ["O", 0.5851, 0.6035, 0.4149], ["Ga", 0.5307, 0.5616, 0.5563], ["O", 0.3754, 0.5674, 0.3226], ["Ga", 0.3361, 0.6973, 0.9878], ["O", 0.3579, 0.5529, 0.9376], ["O", 0.9031, 0.8031, 0.1668], ["Ca", 0.1146, 0.8513, 0.9202], ["O", 0.4626, 0.9493, 0.0198], ["Ca", 0.6212, 0.2889, 0.478], ["O", 0.4652, 0.6889, 0.6168], ["O", 0.6284, 0.4953, 0.6494], ["O", 0.9311, 0.7889, 0.6058], ["O", 0.0065, 0.2709, 0.595], ["O", 0.2022, 0.2739, 0.8014], ["O", 0.3705, 0.4038, 0.144], ["Ca", 0.7765, 0.4245, 0.9003], ["Ca", 0.2898, 0.6894, 0.7026], ["Ga", 0.7027, 0.4241, 0.2073], ["Ca", 0.4894, 0.0896, 0.5972], ["O", 0.8482, 0.6037, 0.8198], ["Ca", 0.9222, 0.9658, 0.2458], ["O", 0.7644, 0.1546, 0.4525], ["O", 0.257, 0.9916, 0.8801], ["Ga", 0.2245, 0.1956, 0.6708], ["O", 0.9414, 0.9312, 0.9611], ["O", 0.7107, 0.0607, 0.0174], ["Ga", 0.2042, 0.9936, 0.7389], ["Ga", 0.7216, 0.683, 0.8769], ["Ca", 0.1229, 0.3251, 0.4459], ["O", 0.1563, 0.8485, 0.732], ["O", 0.4141, 0.6893, 0.1172], ["Ca", 0.1792, 0.6057, 0.3842], ["O", 0.6114, 0.9522, 0.5196], ["O", 0.3531, 0.495, 0.7072]]}, "run_times": ["r²SCAN and HSE06 on the channel's crystal in our DFT code (8 atoms): 8 s on 16 vCPUs (Intel Xeon).", "melt, quench and vibrations of the glass with PET-MAD, 6 runs (117 atoms): 2,626 to 3,286 s each on 4 vCPUs (AMD EPYC).", "r²SCAN relaxation of the glass in our DFT code, 6 runs (117 atoms): 103 to 549 s each on 16 vCPUs (AMD EPYC, Intel Xeon).", "levels of the glass in our DFT code, once with HSE06 and twice with dielectric-dependent PBE0, 6 runs (117 atoms): 407 to 944 s each on 16 vCPUs (AMD EPYC, Intel Xeon).", "melt and quench of the insulator on the channel with PET-MAD, 10 runs (288 atoms): 777 to 1,536 s each on 16 vCPUs (AMD EPYC, Intel Xeon).", "r²SCAN relaxation of the stack in our DFT code, 10 runs (384 atoms): 217 to 738 s each on 16 vCPUs (AMD EPYC, Intel Xeon)."]}